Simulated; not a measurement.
{"formula": "VB2", "space_group": "P6/mmm", "property": "the elastic constants, and the bulk, shear and Young's moduli, in a hybrid", "method": {"name": "small strains in a hybrid, starting from the crystal as relaxed in HSEsol", "program": "dft", "run_in": "HSEsol", "as_run": ["The DFT code strained the relaxed crystal in HSEsol. Its stresses are corrected for a coarse k-mesh by runs of r²SCAN. r²SCAN has next to no gap there, so that correction is rough."], "in_general": "The crystal is strained slightly along each independent direction, in the hybrid that relaxed it and its own magnetic order. Each cell's atoms are relaxed on a coarse k-mesh, and r²SCAN's change of stress on a fine one corrects for that, except in a magnetic or correlated insulator, or where a strain nearly closes r²SCAN's gap. The moduli are Hill's means at 0 K. The DFT code relaxes the crystal and each strained cell's atoms, and gives the stresses. Our own scripts combine them and fit the constants."}, "caution": "Some of these results are doubtful; see the notes after them.", "values": {"bulk_modulus_in_GPa": 326, "shear_modulus_in_GPa": 285, "Young's_modulus_in_GPa": 661}, "structure": {"cell": {"a": 2.965, "c": 2.955}, "sites": [["V", "1a", 0, 0, 0], ["B", "2d", "1/3", "2/3", 0.5]], "relaxed_in": "HSEsol", "starting_structure": "a measured one from the Crystallography Open Database"}, "notes_on_the_results": {"notes": ["The DFT code strained the relaxed crystal in HSEsol. Its stresses are corrected for a coarse k-mesh by runs of r²SCAN. r²SCAN has next to no gap there, so that correction is rough.", "Elastic constants in GPa (atoms relaxed under strains of about 2%, x along a and y in the plane of a and b): C₁₁ = 781, C₁₂ = 135, C₁₃ = 132, C₃₃ = 594, C₄₄ = 262.", "A polycrystal, by Hill's mean: bulk modulus 326 GPa, shear modulus 285 GPa, Young's modulus 661 GPa, Poisson's ratio 0.16.", "With 1,911 k-points on the coarse mesh in place of 1,331, the bulk and shear moduli are 326 and 284 GPa, and single strains' stiffnesses move by up to 1%.", "Held at the hybrid's lattice and not its own, and with its atoms relaxed, r²SCAN gives a bulk modulus of 337 GPa and a shear modulus of 281 GPa."], "on_the_method": {"caveats": ["With 1,911 k-points on the coarse mesh in place of 1,331, the bulk and shear moduli are 326 and 284 GPa, and single strains' stiffnesses move by up to 1%."]}}, "run_times": {"this_calculation": ["r²SCAN relaxation in a fixed cell for the elastic constants, 5 runs (3 atoms, 25×25×25 k-mesh): from 4 s (1 step) to 67 s (3 steps) on 16 vCPUs, summing to 1.8 min.", "HSEsol relaxation in a fixed cell for the elastic constants, 4 runs (3 atoms, 11×11×11 k-mesh): from 17 s (1 step) to 2.4 min (3 steps) on 16 vCPUs, summing to 5.6 min.", "r²SCAN single point for the elastic constants, 10 runs (3 atoms): from 2 s (11×11×11 k-mesh) to 8 s (25×25×25 k-mesh) on 4 vCPUs (Intel Xeon), summing to 39 s.", "r²SCAN single point for the elastic constants, 2 runs (3 atoms, 25×25×25 k-mesh): 12 to 20 s each on 16 vCPUs (Intel Xeon).", "HSEsol single point for the elastic constants, 4 runs (3 atoms, 1,911 k-points): 38 s to 2.0 min each on 16 vCPUs, summing to 5.3 min.", "Together these used 3.6 vCPU-hours."]}}